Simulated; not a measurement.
{"material": "β-AlGaO₃/β-Al₀.₅Ga₁.₅O₃ on β-Ga₂O₃(−201)", "family": "junctions of β-Ga₂O₃'s alloys", "design": {"substrate": "beta-Ga2O3", "face": "-201", "first": "beta-AlGaO3", "second": "beta-Al0.5Ga1.5O3"}, "junction": "β-AlGaO₃/β-Al₀.₅Ga₁.₅O₃ on β-Ga₂O₃(−201)", "structure": "β-gallia", "substrate": "β-Ga₂O₃", "face": "(−201)", "method": {"program": "dft", "version": "0.2.0 for most permittivities and relaxations of superlattices", "settings": "PAW at 520 eV. Each layer is relaxed in r²SCAN as a strained bulk crystal. Its band edges are those of a dielectric-dependent hybrid, which is PBE0 with its share of exact exchange set once to the inverse of the layer's electronic permittivity in r²SCAN. r²SCAN adds the shifts from a finer k-mesh and from spin–orbit coupling. The potentials at the atoms of an r²SCAN superlattice line up the two layers, whose middles are held while the interfaces relax, and the barriers are the mean of its two interfaces'."}, "check_against_measurements": {"summary": "The barrier for electrons was compared with 10 measured junctions of β-(Al,Ga)₂O₃ on β-Ga₂O₃ (Bhuiyan et al., 2020, 2021 and 2023; Wakabayashi et al., 2018), each a valence offset from photoemission plus measured gaps, with up to 52% Al, which was rounded to eighths. Its mean error was 0.07 eV in a value and 0.12 eV in a change between two junctions, but nine of the ten come from one laboratory and are uncertain by 0.15 to 0.2 eV, and four are on (100), which isn't offered here since its calculated value depends by up to 0.2 eV on where the alloy's cell is cut. The barrier for holes, on which the type of alignment rests, failed its check, and the face's effect, alloys with In or more Al, other substrates and the gaps are unchecked.", "properties": {"barrier for electrons": {"bar": "met", "least_change_taken_as_resolved": "0.2 eV"}}, "failed": {"barrier for holes": "an error in a change of 0.133 eV, against a bar of 0.06 and 0.125 for predicting no change"}}, "warnings": "An alloy is one small ordered cell, the interfaces are undoped, and the atoms don't vibrate. Whether a layer could be grown, or would relax its strain, separate or take another structure, is untested.", "definitions": "The barrier for electrons is the second layer's conduction edge less the first's, and that for holes is the first's valence edge less the second's. Of the four methods, the last is the result, and the only one that the check against measurements speaks of. The substrate only sets the lattice in the plane. Strain is positive under tension, against a lattice that in an alloy is interpolated linearly between calculated ones.", "barriers_from_the_first_layer_into_the_second_eV": {"r²SCAN": {"electrons": -0.454, "holes": -0.023}, "HSE06": {"electrons": -0.427, "holes": -0.042}, "dielectric-dependent hybrid": {"electrons": -0.492, "holes": -0.153}, "that hybrid with spin–orbit coupling": {"electrons": -0.492, "holes": -0.153}}, "calculated_alignment": "straddling (type I)", "layers": [{"material": "β-AlGaO₃", "is_an_ordered_model_of_an_alloy": true, "strains_along_the_cell_vectors_in_the_plane_percent": [1.9, 2.19], "principal_strains_in_the_plane_percent": [1.9, 2.19], "strain_along_the_growth_percent": -1.43, "mean_bonds_A": {"Al–O": 1.955, "Ga–O in tetrahedra": 1.854}, "electronic_permittivity_r2scan": 3.38, "share_of_exact_exchange": 0.296, "orbitals_of_the_edges_r2scan": {"valence": {"O 2p": 0.984, "Ga 3d": 0.009}, "conduction": {"O 2s": 0.307, "O 2p": 0.055, "Al 3s": 0.213, "Ga 4s": 0.422}}, "gap_eV": {"r²SCAN": 3.721, "HSE06": 4.841, "dielectric-dependent hybrid": 6.053, "that hybrid with spin–orbit coupling": 6.054}, "structure_before_relaxing_A": {"symbols": ["O", "O", "O", "O", "O", "O", "O", "O", "O", "O", "O", "O", "Al", "Al", "Al", "Al", "Ga", "Ga", "Ga", "Ga"], "cell": [[14.736743, 0.0, 0.0], [0.0, 3.039, 0.0], [3.330335, 0.0, 4.558076]], "positions": [[3.272139, 0.0, 0.989102], [10.640511, 1.5195, 0.989102], [13.037854, 0.0, 1.002777], [5.669483, 1.5195, 1.002777], [8.191964, 0.0, 1.20789], [15.560335, 1.5195, 1.20789], [9.875115, 0.0, 3.350186], [2.506743, 1.5195, 3.350186], [5.029224, 0.0, 3.555299], [12.397596, 1.5195, 3.555299], [14.794939, 0.0, 3.568973], [7.426567, 1.5195, 3.568973], [5.030475, 0.0, 0.027348], [12.398847, 1.5195, 0.027348], [13.036604, 0.0, 4.530727], [5.668232, 1.5195, 4.530727], [14.692616, 0.0, 1.754859], [7.324244, 1.5195, 1.754859], [3.374463, 0.0, 2.803217], [10.742835, 1.5195, 2.803217]]}, "structure_after_relaxing_A": {"symbols": ["O", "O", "O", "O", "O", "O", "O", "O", "O", "O", "O", "O", "Al", "Al", "Al", "Al", "Ga", "Ga", "Ga", "Ga"], "cell": [[14.736743, 0.0, 0.0], [0.0, 3.039, 0.0], [3.449676, 0.0, 4.547527]], "positions": [[3.325463, -0.0, 0.968839], [10.693835, 1.5195, 0.968839], [13.058429, -0.0, 0.946653], [5.690057, 1.5195, 0.946653], [8.270512, -0.0, 1.162664], [15.638884, 1.5195, 1.162664], [9.915907, -0.0, 3.384862], [2.547535, 1.5195, 3.384862], [5.12799, -0.0, 3.600874], [12.496362, 1.5195, 3.600874], [14.860956, -0.0, 3.578687], [7.492584, 1.5195, 3.578687], [5.008453, -0.0, 0.016292], [12.376825, 1.5195, 0.016292], [13.177966, -0.0, 4.531235], [5.809594, 1.5195, 4.531235], [14.737211, -0.0, 1.708095], [7.368839, 1.5195, 1.708095], [3.449208, -0.0, 2.839431], [10.81758, 1.5195, 2.839431]]}}, {"material": "β-Al₀.₅Ga₁.₅O₃", "is_an_ordered_model_of_an_alloy": true, "strains_along_the_cell_vectors_in_the_plane_percent": [0.95, 1.06], "principal_strains_in_the_plane_percent": [0.95, 1.06], "strain_along_the_growth_percent": -0.75, "mean_bonds_A": {"Al–O": 1.952, "Ga–O": 2.0, "Ga–O in tetrahedra": 1.849}, "electronic_permittivity_r2scan": 3.57, "share_of_exact_exchange": 0.28, "orbitals_of_the_edges_r2scan": {"valence": {"O 2p": 0.984, "Ga 3d": 0.01}, "conduction": {"O 2s": 0.305, "O 2p": 0.045, "Al 3s": 0.078, "Ga 4s": 0.562, "Ga 4p": 0.009}}, "gap_eV": {"r²SCAN": 3.244, "HSE06": 4.371, "dielectric-dependent hybrid": 5.409, "that hybrid with spin–orbit coupling": 5.409}, "structure_before_relaxing_A": {"symbols": ["O", "O", "O", "O", "O", "O", "O", "O", "O", "O", "O", "O", "Al", "Ga", "Al", "Ga", "Ga", "Ga", "Ga", "Ga"], "cell": [[14.736743, 0.0, 0.0], [0.0, 3.039, 0.0], [3.377972, 0.0, 4.624077]], "positions": [[3.282477, 0.0, 1.003425], [10.650848, 1.5195, 1.003425], [13.048335, 0.0, 1.017297], [5.679963, 1.5195, 1.017297], [8.204587, 0.0, 1.22538], [15.572959, 1.5195, 1.22538], [9.910128, 0.0, 3.398696], [2.541756, 1.5195, 3.398696], [5.066381, 0.0, 3.60678], [12.434753, 1.5195, 3.60678], [14.832239, 0.0, 3.620652], [7.463867, 1.5195, 3.620652], [5.030761, 0.0, 0.027744], [12.399132, 1.5195, 0.027744], [13.083955, 0.0, 4.596332], [5.715583, 1.5195, 4.596332], [14.710956, 0.0, 1.78027], [7.342584, 1.5195, 1.78027], [3.40376, 0.0, 2.843807], [10.772131, 1.5195, 2.843807]]}, "structure_after_relaxing_A": {"symbols": ["O", "O", "O", "O", "O", "O", "O", "O", "O", "O", "O", "O", "Al", "Ga", "Al", "Ga", "Ga", "Ga", "Ga", "Ga"], "cell": [[14.736743, 0.0, 0.0], [0.0, 3.039, 0.0], [3.438344, 0.0, 4.616815]], "positions": [[3.378862, -0.0, 0.982559], [10.616387, 1.5195, 1.002012], [13.048662, 0.0, 1.018522], [5.714154, 1.5195, 0.951101], [8.254055, -0.0, 1.183468], [15.601822, 1.5195, 1.215454], [9.921033, 0.0, 3.433347], [2.573265, 1.5195, 3.401361], [5.126425, -0.0, 3.598293], [12.460933, 1.5195, 3.665714], [14.796225, 0.0, 3.634257], [7.5587, 1.5195, 3.614803], [5.054068, 0.0, 0.006472], [12.36268, 1.5195, 0.022532], [13.121019, -0.0, 4.610343], [5.812408, 1.5195, 4.594283], [14.721225, 0.0, 1.770674], [7.374949, 1.5195, 1.746745], [3.453862, -0.0, 2.846142], [10.800138, 1.5195, 2.87007]]}}], "superlattice": {"thicknesses_A": {"β-Al₀.₅Ga₁.₅O₃": 13.9, "β-AlGaO₃": 13.6}, "atoms_held": [1, 4, 7, 10, 13, 16, 19, 22, 25, 28, 31, 34, 37, 40, 43, 46, 49, 52, 55, 58, 61, 64, 67, 70, 73, 76, 79, 82, 85, 88, 91, 94, 97, 100, 103, 106, 109, 112, 115, 118], "structure_before_relaxing_A": {"symbols": ["O", "O", "O", "O", "O", "O", "O", "O", "O", "O", "O", "O", "O", "O", "O", "O", "O", "O", "O", "O", "O", "O", "O", "O", "O", "O", "O", "O", "O", "O", "O", "O", "O", "O", "O", "O", "Al", "Al", "Al", "Ga", "Ga", "Ga", "Al", "Al", "Al", "Ga", "Ga", "Ga", "Ga", "Ga", "Ga", "Ga", "Ga", "Ga", "Ga", "Ga", "Ga", "Ga", "Ga", "Ga", "O", "O", "O", "O", "O", "O", "O", "O", "O", "O", "O", "O", "O", "O", "O", "O", "O", "O", "O", "O", "O", "O", "O", "O", "O", "O", "O", "O", "O", "O", "O", "O", "O", "O", "O", "O", "Al", "Al", "Al", "Al", "Al", "Al", "Al", "Al", "Al", "Al", "Al", "Al", "Ga", "Ga", "Ga", "Ga", "Ga", "Ga", "Ga", "Ga", "Ga", "Ga", "Ga", "Ga"], "cell": [[14.736743, 0.0, 0.0], [0.0, 3.039, 0.0], [5.927317, 0.0, 27.493026]], "positions": [[3.378862, 0.0, 0.982559], [6.817206, 0.0, 5.599374], [10.25555, 0.0, 10.216189], [10.616387, 1.5195, 1.002012], [14.054731, 1.5195, 5.618827], [2.756332, 1.5195, 10.235642], [13.048662, 0.0, 1.018522], [1.750263, 0.0, 5.635337], [5.188607, 0.0, 10.252152], [5.714154, 1.5195, 0.951101], [9.152498, 1.5195, 5.567916], [12.590842, 1.5195, 10.184731], [8.254055, 0.0, 1.183468], [11.692399, 0.0, 5.800283], [15.130743, 0.0, 10.417098], [0.865079, 1.5195, 1.215454], [4.303423, 1.5195, 5.832269], [7.741767, 1.5195, 10.449084], [9.921033, 0.0, 3.433347], [13.359377, 0.0, 8.050162], [16.797721, 0.0, 12.666977], [2.573265, 1.5195, 3.401361], [6.011609, 1.5195, 8.018176], [9.449953, 1.5195, 12.634991], [5.126425, 0.0, 3.598293], [8.564769, 0.0, 8.215108], [12.003113, 0.0, 12.831923], [12.460933, 1.5195, 3.665714], [15.899277, 1.5195, 8.282529], [4.600878, 1.5195, 12.899344], [14.796225, 0.0, 3.634257], [3.497826, 0.0, 8.251072], [6.93617, 0.0, 12.867887], [7.5587, 1.5195, 3.614803], [10.997044, 1.5195, 8.231618], [14.435388, 1.5195, 12.848433], [5.054068, 0.0, 0.006472], [8.492412, 0.0, 4.623287], [11.930756, 0.0, 9.240102], [12.36268, 1.5195, 0.022532], [1.064281, 1.5195, 4.639347], [4.502625, 1.5195, 9.256162], [13.121019, 0.0, 4.610343], [16.559363, 0.0, 9.227158], [5.260964, 0.0, 13.843973], [5.812408, 1.5195, 4.594283], [9.250752, 1.5195, 9.211098], [12.689096, 1.5195, 13.827913], [14.721225, 0.0, 1.770674], [3.422826, 0.0, 6.387489], [6.86117, 0.0, 11.004304], [7.374949, 1.5195, 1.746745], [10.813293, 1.5195, 6.36356], [14.251637, 1.5195, 10.980375], [3.453862, 0.0, 2.846142], [6.892206, 0.0, 7.462957], [10.33055, 0.0, 12.079772], [10.800138, 1.5195, 2.87007], [14.238482, 1.5195, 7.486885], [2.940083, 1.5195, 12.1037], [13.640495, 0.0, 14.819284], [17.090171, 0.0, 19.366811], [5.803104, 0.0, 23.914338], [6.272124, 1.5195, 14.819284], [9.7218, 1.5195, 19.366811], [13.171476, 1.5195, 23.914338], [8.636718, 0.0, 14.797098], [12.086394, 0.0, 19.344625], [15.53607, 0.0, 23.892152], [16.005089, 1.5195, 14.797098], [4.718022, 1.5195, 19.344625], [8.167698, 1.5195, 23.892152], [3.848801, 0.0, 15.013109], [7.298477, 0.0, 19.560636], [10.748153, 0.0, 24.108163], [11.217173, 1.5195, 15.013109], [14.666849, 1.5195, 19.560636], [18.116525, 1.5195, 24.108163], [5.494196, 0.0, 17.235307], [8.943872, 0.0, 21.782834], [12.393548, 0.0, 26.330361], [12.862567, 1.5195, 17.235307], [16.312243, 1.5195, 21.782834], [19.761919, 1.5195, 26.330361], [15.443022, 0.0, 17.451319], [18.892698, 0.0, 21.998846], [7.605631, 0.0, 26.546373], [8.074651, 1.5195, 17.451319], [11.524327, 1.5195, 21.998846], [14.974003, 1.5195, 26.546373], [10.439245, 0.0, 17.429132], [13.888921, 0.0, 21.976659], [17.338597, 0.0, 26.524186], [17.807616, 1.5195, 17.429132], [6.520549, 1.5195, 21.976659], [9.970225, 1.5195, 26.524186], [15.323485, 0.0, 13.866737], [4.036418, 0.0, 18.414264], [7.486094, 0.0, 22.961791], [7.955114, 1.5195, 13.866737], [11.40479, 1.5195, 18.414264], [14.854466, 1.5195, 22.961791], [8.756255, 0.0, 18.38168], [12.205931, 0.0, 22.929207], [15.655607, 0.0, 27.476734], [16.124626, 1.5195, 18.38168], [19.574302, 1.5195, 22.929207], [8.287235, 1.5195, 27.476734], [10.3155, 0.0, 15.55854], [13.765176, 0.0, 20.106067], [17.214852, 0.0, 24.653594], [17.683871, 1.5195, 15.55854], [6.396804, 1.5195, 20.106067], [9.84648, 1.5195, 24.653594], [13.76424, 0.0, 16.689876], [17.213916, 0.0, 21.237403], [5.926849, 0.0, 25.78493], [6.395869, 1.5195, 16.689876], [9.845545, 1.5195, 21.237403], [13.295221, 1.5195, 25.78493]]}, "structure_after_relaxing_A": {"symbols": ["O", "O", "O", "O", "O", "O", "O", "O", "O", "O", "O", "O", "O", "O", "O", "O", "O", "O", "O", "O", "O", "O", "O", "O", "O", "O", "O", "O", "O", "O", "O", "O", "O", "O", "O", "O", "Al", "Al", "Al", "Ga", "Ga", "Ga", "Al", "Al", "Al", "Ga", "Ga", "Ga", "Ga", "Ga", "Ga", "Ga", "Ga", "Ga", "Ga", "Ga", "Ga", "Ga", "Ga", "Ga", "O", "O", "O", "O", "O", "O", "O", "O", "O", "O", "O", "O", "O", "O", "O", "O", "O", "O", "O", "O", "O", "O", "O", "O", "O", "O", "O", "O", "O", "O", "O", "O", "O", "O", "O", "O", "Al", "Al", "Al", "Al", "Al", "Al", "Al", "Al", "Al", "Al", "Al", "Al", "Ga", "Ga", "Ga", "Ga", "Ga", "Ga", "Ga", "Ga", "Ga", "Ga", "Ga", "Ga"], "cell": [[14.736743, 0.0, 0.0], [0.0, 3.039, 0.0], [5.927317, 0.0, 27.493026]], "positions": [[3.328638, -0.0, 0.980174], [6.817206, 0.0, 5.599373], [10.248342, -0.0, 10.226007], [10.621317, 1.5195, 1.012615], [14.054731, 1.5195, 5.618827], [2.758604, 1.5195, 10.233211], [13.071292, 0.0, 1.030917], [1.750263, 0.0, 5.635337], [5.189803, -0.0, 10.25595], [5.686075, 1.5195, 0.969453], [9.152498, 1.5195, 5.567916], [12.590678, 1.5195, 10.179609], [8.2408, 0.0, 1.189059], [11.692399, 0.0, 5.800283], [15.132604, -0.0, 10.415848], [0.920252, 1.5195, 1.198391], [4.303423, 1.5195, 5.832269], [7.737069, 1.5195, 10.43979], [9.919171, 0.0, 3.434597], [13.359377, 0.0, 8.050162], [16.810975, -0.0, 12.661386], [2.577964, 1.5195, 3.410655], [6.011609, 1.5195, 8.018176], [9.39478, 1.5195, 12.652053], [5.125229, 0.0, 3.594495], [8.564769, 0.0, 8.215108], [11.980483, -0.0, 12.819528], [12.461097, 1.5195, 3.670836], [15.899277, 1.5195, 8.282529], [4.628958, 1.5195, 12.880992], [14.803433, 0.0, 3.624438], [3.497826, 0.0, 8.251071], [6.986394, 0.0, 12.870271], [7.556428, 1.5195, 3.617234], [10.997044, 1.5195, 8.231618], [14.430458, 1.5195, 12.83783], [5.015174, -0.0, 0.032694], [8.492412, 0.0, 4.623287], [11.928364, -0.0, 9.242758], [12.372783, 1.5195, 0.035923], [1.064281, 1.5195, 4.639347], [4.504946, 1.5195, 9.255684], [13.123411, 0.0, 4.607686], [16.559363, 0.0, 9.227158], [5.299858, 0.0, 13.817751], [5.810086, 1.5195, 4.594761], [9.250752, 1.5195, 9.211098], [12.678992, 1.5195, 13.814522], [14.761254, 0.0, 1.754919], [3.422826, 0.0, 6.387488], [6.865428, 0.0, 11.005747], [7.359941, 1.5195, 1.752111], [10.813293, 1.5195, 6.36356], [14.250105, 1.5195, 10.970345], [3.449604, -0.0, 2.844697], [6.892206, 0.0, 7.462956], [10.290521, -0.0, 12.095526], [10.80167, 1.5195, 2.8801], [14.238482, 1.5195, 7.486885], [2.955091, 1.5195, 12.098334], [13.692476, 0.0, 14.822132], [17.090171, 0.0, 19.366811], [5.808453, 0.0, 23.905862], [6.26703, 1.5195, 14.808203], [9.7218, 1.5195, 19.366811], [13.168446, 1.5195, 23.916276], [8.616602, 0.0, 14.781938], [12.086394, 0.0, 19.344625], [15.533451, 0.0, 23.888963], [16.034958, 1.5195, 14.777786], [4.718022, 1.5195, 19.344625], [8.166843, 1.5195, 23.897778], [3.862473, -0.0, 15.009163], [7.298477, 0.0, 19.560636], [10.744765, 0.0, 24.108233], [11.162088, 1.5195, 15.029218], [14.666849, 1.5195, 19.560636], [18.119004, 1.5195, 24.115546], [5.497584, -0.0, 17.235238], [8.943872, 0.0, 21.782834], [12.379876, 0.0, 26.334308], [12.860088, 1.5195, 17.227925], [16.312243, 1.5195, 21.782834], [19.817004, 1.5195, 26.314253], [15.445641, -0.0, 17.454508], [18.892698, 0.0, 21.998846], [7.625748, -0.0, 26.561533], [8.075506, 1.5195, 17.445693], [11.524327, 1.5195, 21.998846], [14.944135, 1.5195, 26.565685], [10.433896, -0.0, 17.437609], [13.888921, 0.0, 21.976659], [17.286616, -0.0, 26.521338], [17.810646, 1.5195, 17.427195], [6.520549, 1.5195, 21.976659], [9.975319, 1.5195, 26.535268], [15.363572, -0.0, 13.840054], [4.036418, 0.0, 18.414264], [7.488272, 0.0, 22.958537], [7.943917, 1.5195, 13.852465], [11.40479, 1.5195, 18.414264], [14.852294, 1.5195, 22.961957], [8.754077, -0.0, 18.384934], [12.205931, 0.0, 22.929207], [15.61552, 0.0, 27.503417], [16.126798, 1.5195, 18.381513], [19.574302, 1.5195, 22.929207], [8.298432, 1.5195, 27.491006], [10.275515, -0.0, 15.573791], [13.765176, 0.0, 20.106067], [17.209415, 0.0, 24.652146], [17.699153, 1.5195, 15.554093], [6.396804, 1.5195, 20.106067], [9.847607, 1.5195, 24.664308], [13.769677, -0.0, 16.691325], [17.213916, 0.0, 21.237403], [5.966834, 0.0, 25.769679], [6.394742, 1.5195, 16.679163], [9.845545, 1.5195, 21.237403], [13.279939, 1.5195, 25.789378]]}}, "run_times": ["r²SCAN relaxation of a strained layer in the DFT code (20 atoms): 27 s on 16 vCPUs (AMD EPYC).", "r²SCAN bands and permittivity of a strained layer in the DFT code (20 atoms): 119 s on 16 vCPUs (AMD EPYC).", "r²SCAN, HSE06, dielectric-dependent hybrid and spin–orbit levels of a strained layer in the DFT code (20 atoms): 31 s on 16 vCPUs (AMD EPYC).", "r²SCAN relaxation of a strained layer in the DFT code (20 atoms): 30 s on 16 vCPUs (Intel Xeon).", "r²SCAN bands and permittivity of a strained layer in the DFT code (20 atoms): 51 s on 16 vCPUs (AMD EPYC).", "r²SCAN, HSE06, dielectric-dependent hybrid and spin–orbit levels of a strained layer in the DFT code (20 atoms): 83 s on 16 vCPUs (AMD EPYC).", "r²SCAN relaxation of the superlattice (120 atoms): 29 s on 16 vCPUs (AMD EPYC)."]}